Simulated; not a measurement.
{"formula": "Y2MgFeC", "space_group": "P4/mmm", "property": "magnetic ground state among collinear orders", "method": {"name": "r²SCAN", "program": "dft", "known_error": "On metals of V to Ni other than oxides and halides in our tests, it told rightly whether a magnet has a net moment or is an antiferromagnet in 82 of 96, made strong magnets' net moments 14% too large on average, and gave moments to 13 of 22 that have no magnetic order. Its competing phases and elements may have used one too. Put on one zero, their energies agreed within 0.13 meV per atom in nine of ten, but about one magnetic run in fifty ended in another state."}, "notes": ["The moments are spins alone, and a site's is that within a sphere whose radius is about 0.4 of its atom's shortest bond.", "r²SCAN puts the magnetic metals Cr, Fe and Co too low in energy beside many of their compounds, so one that has been made can seem unstable, most of all where that element is among its competing phases.", "r²SCAN can give a metal moments that are too large, or that the real one lacks, and can choose the wrong order."], "caution": "Some of these results are doubtful; see the notes after them.", "structure": {"cell": {"a": 5.069, "c": 3.791}, "sites": [["Y", "2e", 0, 0.5, 0.5], ["Mg", "1a", 0, 0, 0], ["Fe", "1c", 0.5, 0.5, 0], ["C", "1d", 0.5, 0.5, 0.5]], "relaxed_in": "r²SCAN", "starting_structure": "a calculated one from the Open Quantum Materials Database"}, "values": {"magnetic_order": "antiferromagnetic", "kind_of_order_is_decided_in_this_method": true, "net_moment_μB_per_formula_unit": 0.0, "site_moments_μB": {"Mg": [0.05, -0.05], "Fe": [2.03, -2.03]}, "list_of_orders": [{"order": "the ground state's order (spins opposed in all of the Fe–Fe pairs at 3.79 Å and none at 5.07 Å)", "energy_meV_per_magnetic_atom": -382}, {"order": "spins opposed in all of the Fe–Fe pairs at 3.79 Å and half at 5.07 Å", "energy_meV_per_magnetic_atom": -359}, {"order": "spins opposed in none of the Fe–Fe pairs at 3.79 Å and all at 5.07 Å (1.6 μB on Fe)", "energy_meV_per_magnetic_atom": -218}, {"order": "spins opposed in none of the Fe–Fe pairs at 3.79 Å and half at 5.07 Å (1.5 μB on Fe)", "energy_meV_per_magnetic_atom": -180}, {"order": "parallel spins", "energy_meV_per_magnetic_atom": 0}]}, "ground_state": {"method": "r²SCAN", "program": "dft", "energy_above_hull_meV_per_atom": 57}, "notes_on_the_results": {"notes": ["By their coarse meshes of k-points, the list's energies can be several meV off.", "Spins are opposed in all of the Fe–Fe pairs at 3.79 Å and in none at 5.07 Å. The spins form alternating (001) layers, 3.8 Å apart.", "This is the lowest state found from 21 collinear starts. The list's distances and energies, per Fe, are from rougher runs with fewer k-points, on one structure close to the final one. With the two compared states relaxed and with the full k-points, this state lies 177 meV per Fe below the state whose large Fe spins are parallel."]}}